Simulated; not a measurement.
{"formula": "SrNb2V2O11", "space_group": "Cm", "property": "surface energy and band edges", "of": {"face": "(1 1 -1)", "terminations": ["half a plane of O, with O at 0.17 Å and O at 0.60 Å beneath it as cut", "half a plane of O, with O at 0.15 Å and O at 0.87 Å beneath it as cut"]}, "method": {"name": "r²SCAN on a slab", "program": "dft"}, "notes": ["The cut leaves half of one plane on each side, and a face that ends in a whole plane can have very different values.", "The cut breaks 5.7 Nb–O (1.90 to 2.05 Å), 3.8 Sr–O (2.71 to 2.94 Å) and 1.9 V–O (1.74 Å) bonds per nm², for the two new faces together.", "The slab's two sides differ, so its energy and stress are their means, and any pair of numbers is in the order of the terminations.", "The slab is bare and stoichiometric. A learned potential (PET-OMat) chose its cut.", "The remaining notes are on the crystal's structure and ground state.", "In our tests on thirteen oxides of pentavalent V, the gap in r²SCAN was from 13% narrower than the measured one to 30% wider, and more often wider."], "caution": "Some of these results are doubtful; see the notes after them.", "values": {"mean_surface_energy_J_per_m2": null, "ionisation_energy_eV": null, "electron_affinity_eV": null}, "structure": {"cell": {"a": 9.526, "b": 5.552, "c": 9.504, "beta": 109.22}, "sites": [["Sr", "2a", 0, 0, 0], ["Nb", "2a", 0.0863, 0, 0.3896], ["Nb", "2a", 0.8271, 0, 0.6116], ["V", "2a", 0.3659, 0, 0.185], ["V", "2a", 0.5735, 0, 0.8157], ["O", "2a", 0.2326, 0, 0.2714], ["O", "2a", 0.2718, 0, 1.0063], ["O", "2a", 0.5986, 0, -0.0057], ["O", "2a", 0.7466, 0, 0.7896], ["O", "2a", 0.9269, 0, 0.4687], ["O", "4b", 0.192, 0.2505, 0.5164], ["O", "4b", 0.4745, 0.2593, 0.2262], ["O", "4b", 0.4743, 0.2592, 0.7445]], "relaxed_in": "r²SCAN", "starting_structure": "a calculated one from the Open Quantum Materials Database", "slab": {"atoms": 160, "thickness_A": 22.6, "surface_cell": {"a": 9.53, "b": 11.03, "gamma": 90.1}}}, "ground_state": {"method": "r²SCAN", "program": "dft", "energy_above_hull_meV_per_atom": 0, "magnetic_order": "none"}, "notes_on_the_results": {"notes": ["As cut, the slab has an electric field inside, from a polar cut or from charge that passes between its sides, and it wasn't relaxed. Another termination of this face needn't have one. Such a field tilts a slab's levels, and makes its energy depend on its thickness. So its figures are unreliable, and none is given as a value."], "on_the_method": {"known_error": "None applies, since it gives no value."}}, "run_times": {"this_property": ["The learned potential PET-OMat, first guess at the structure, which DFT may not use (16 atoms): 14 s on 4 vCPUs (Intel Xeon).", "The learned potential PET-OMat, screening and relaxations of candidate slabs, 6 runs (at most 128 atoms): from 4.5 min (1 face) to 19 min (13 faces) on 16 vCPUs, summing to 47 min.", "r²SCAN single point, 20 runs: from 15 s (32 atoms, 36 k-points) to 15 min (160 atoms, 25 k-points, cell with vacuum) on 16 vCPUs (AMD EPYC), summing to 64 min.", "r²SCAN single point, 4 runs (16 atoms): from 22 s (56 k-points) to 35 s (72 k-points) on 4 vCPUs (AMD EPYC), summing to 1.8 min.", "r²SCAN single point with band energies (16 atoms, 32 k-points, bands at 1 k-point): 11 s on 4 vCPUs (AMD EPYC).", "HSE06 single point (16 atoms, 32 k-points): 21 s on 16 vCPUs (AMD EPYC).", "Together these used 30 vCPU-hours.", "These runs were for 7 cuts of its faces together."]}}